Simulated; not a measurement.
{"formula": "SrZn2Sb2", "space_group": "P-3m1", "property": "Mössbauer parameters", "of": {"nucleus": "121Sb"}, "method": {"name": "r²SCAN+rVV10", "program": "dft", "known_error": "In our tests its isomer shifts missed 16 measured ones by 0.5 mm/s on average, and its quadrupole couplings missed 83 measured ones of various elements, three of them Sb's, by 10% in the median."}, "notes": ["The parameters are for atoms at rest. The coupling is eQVzz, for a tabulated quadrupole moment Q of −543 mb (Stone, IAEA, INDC(NDS)-0833, 2021).", "The isomer shift is against InSb, from the density at the nucleus by a straight line that is fitted to measured shifts. In our tests that line put InSb itself at +0.47 mm/s, and not at zero. How well it ranks similar crystals hasn't been tested.", "Spin–orbit coupling is left out, which can move the gradients at and beside Sb. In our tests it moved some heavy elements' by next to nothing, and Bi's in Bi₂Se₃ by over half."], "caution": "The crystal's structure or ground state is in some doubt; see the notes after the results.", "structure": {"cell": {"a": 4.486, "c": 7.681}, "sites": [["Sr", "1a", 0, 0, 0], ["Zn", "2d", "1/3", "2/3", 0.3673], ["Sb", "2d", "1/3", "2/3", 0.7293]], "relaxed_in": "r²SCAN+rVV10", "starting_structure": "a measured one from the Crystallography Open Database"}, "values": {"sites": {"Sb": {"isomer_shift_mm_per_s": 1.34, "quadrupole_coupling_mm_per_s": 2.35, "Vzz_1e21_V_per_m2": -5.35, "asymmetry": 0, "Vzz_axis": "along c (towards a neighbouring Zn)"}}}, "ground_state": {"method": "r²SCAN+rVV10", "program": "dft", "energy_above_hull_meV_per_atom": 0, "magnetic_order": "none"}, "notes_on_the_results": {"notes": ["By Löwdin's projections, Sb's valence shell holds 1.64 s and 4.41 p electrons, of which the p orbital along the axis of Vzz holds 1.51 electrons, and the two across it 1.45 each on average. These counts move charge from anions to cations, so they compare only between sites with like neighbours, and to about 0.03 electron. So small an imbalance says little about the gradient. In a few test crystals an s electron was worth about −19 mm/s of shift, and a p electron +1.", "The remaining notes are on the crystal's structure and ground state.", "Learned potentials relaxed some other structures of this formula and put them higher, and DFT didn't calculate them, so one may still be lower.", "The ground state's bands, in r²SCAN+rVV10, touch or overlap only slightly, and that functional can close a real gap."]}, "run_times": {"this_property": ["r²SCAN+rVV10 single point with electric field gradients, 2 runs (5 atoms): 4 s (1,728 k-points) and 8 s (3,564 k-points) on 16 vCPUs (AMD EPYC).", "r²SCAN+rVV10 single point (5 atoms, 847 k-points): 16 s on 4 vCPUs (Intel Xeon).", "Together these used 4.3 vCPU-minutes."]}}